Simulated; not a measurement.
{"formula": "KBaYBr6", "space_group": "P-31c", "property": "effective masses", "method": {"name": "r²SCAN+rVV10 without spin–orbit coupling or phonons, as the bare bands' conductivity masses, averaged over each edge's carriers at 300 K", "program": "The DFT code and BoltzTraP2 26.3.1"}, "notes": ["A carrier's mass is the harmonic mean over directions.", "The distance to the next band is the least at one k-point, among the states within 0.1 eV of the edge.", "The remaining notes are on the crystal's structure and ground state.", "The gap of a halide in r²SCAN+rVV10 is typically 25 to 35% too narrow, by our tests."], "caution": "Some of these results are doubtful; see the notes after them.", "structure": {"cell": {"a": 7.874, "c": 12.846}, "sites": [["K", "2b", 0, 0, 0], ["Ba", "2c", "1/3", "2/3", 0.25], ["Y", "2d", "2/3", "1/3", 0.25], ["Br", "12i", 0.0401, 0.3779, 0.6252]], "relaxed_in": "r²SCAN+rVV10", "starting_structure": "a calculated one from the Alexandria database"}, "values": {"electron_mass_mₑ": 3.4, "electron_masses_by_direction_mₑ": {"in the ab plane": 2.5, "along c": 13}, "electron_density_of_states_mass_mₑ": 6.4, "effective_density_of_conduction_states_at_300_K_per_cm3": 4e+20, "conduction_bottom_at": "M", "distance_to_the_next_conduction_band_eV": 0.0, "hole_mass_mₑ": 2.7, "hole_masses_by_direction_mₑ": {"in the ab plane": 6.4, "along c": 1.2}, "hole_density_of_states_mass_mₑ": 3.4, "effective_density_of_valence_states_at_300_K_per_cm3": 1.6e+20, "valence_top_at": "Γ", "distance_to_the_next_valence_band_eV": 0.0}, "ground_state": {"method": "r²SCAN+rVV10", "program": "dft", "energy_above_hull_meV_per_atom": 62, "magnetic_order": "none"}, "notes_on_the_results": {"on_the_method": {"known_error": "We have no test on bands as narrow as its electrons', whose masses depend strongly on the functional, and whose real carriers often hop as small polarons, while in our tests the holes' masses of nine semiconductors were 13% off HSE06's."}}, "run_times": {"this_property": ["r²SCAN+rVV10 single point with band energies, 6 runs (18 atoms, 18 k-points): from 6 s (bands at 17 k-points) to 77 s (bands at 320 k-points) on 16 vCPUs, summing to 3.6 min.", "BoltzTraP2, band interpolation and Boltzmann transport (18 atoms, 15 bands, 359 irreducible k-points): 13 s on 4 vCPUs (AMD EPYC).", "Together these used 58 vCPU-minutes."]}}